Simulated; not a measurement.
{"material": "amorphous Si₅₄La₃₉Mg₇ oxide", "family": "silicate glasses and oxynitrides", "design": {"base": "Si", "second": "Mg", "second_percent": 7, "third": "La", "third_percent": 39, "fourth": null, "fourth_percent": 0, "nitrogen": 0}, "nominal_atomic_percent": {"La": 14.26, "Mg": 2.56, "O": 63.44, "Si": 19.74}, "method": "The learned potential PET-MAD-S 1.6 cooled 6 melts of about 98 atoms (starting temperature 3700 to 4200 K) at 82 to 93 K/ps, with its pressure corrected to DFT's, to 45% of their starting temperature, and then to 300 K in a few ps. r²SCAN+rVV10 then relaxed each glass's atoms and volume at 0 K. Springs kept the hot anions from pairing. So fast a quench leaves more disorder than a real glass has, and the composition may really crystallise or unmix. VASP then calculated the cells in r²SCAN+rVV10 at one k-point, without spin. A cell counts as relaxed if no force is over 0.15 eV/Å. A learned potential proposes how the ions follow a strain or a field, and directions in which it slides are pinned. That can leave one cell's modulus a fifth too high. The moduli are Voigt's averages, an upper bound. Neighbours are counted within 1.32 times the cation's usual distance to its three nearest anions, and their means are over the cations. The mean bond length averages each kind of bond's median. The formation energy is from the elements' crystals and molecules, whose runs had their own cutoff and k-meshes, with no correction. ε∞ and the Born charges are plain r²SCAN's. The spectrum is VASP's r²SCAN+U, with a U of 3 eV on La's 4f shell, in Dudarev's form. It is of independent electrons on a 2×2×2 mesh, with the empty bands raised by HSE06's shift from r²SCAN+U's levels. Tauc's line is fitted where α is 30,000 to 200,000 per cm, and no gap is given where it ends well below the cells' lowest transitions. The index is at 633 nm, from ε∞ in a finite field, with that spectrum's dispersion.", "check_against_measurements": {"summary": "Against measurements on dense films and bulk glasses of oxides and oxynitrides, this method's mean error, and its root-mean-square error in a change, were: density 1% low and 5% (45 cases); Young's modulus 18% low and 21% (29 cases); index 1% high and 3% (34 cases); dielectric constant κ 3% low and 37% (76 cases); Tauc gap 13% low and 23% (31 cases, and 1 with no value). Over amorphous materials of all sorts, they were 1% high and 2% for 50 bond lengths, and 1% high and 13% for 53 coordination numbers. No formation energy or thermal conductivity was compared. Those cases had no U on La, so the Tauc gap and the index with it haven't been compared with measurements.", "properties": {"density": {"bar": "met", "least_change_taken_as_resolved": "12%"}, "Young's modulus": {"bar": "missed, with an error in a change of 21% (23% among films), against a bar of 11% and 64% for predicting no change", "least_change_taken_as_resolved": "26%"}, "refractive index": {"bar": "missed, with an error in a change of 4.1% among films, against a bar of 3.5% and 19% for predicting no change", "least_change_taken_as_resolved": "7%"}, "dielectric constant κ": {"bar": "missed, with an error in a change of 37% (45% among films), against a bar of 15% and 90% for predicting no change", "least_change_taken_as_resolved": "45%"}, "Tauc gap": {"bar": "missed, with an error in a change of 23%, against a bar of 9% and 39% for predicting no change", "least_change_taken_as_resolved": "26%"}, "mean bond length": {"bar": "missed, with an error in a change of 2.7% among films, against a bar of 2% and 22% for predicting no change", "least_change_taken_as_resolved": "4%"}, "mean coordination number": {"bar": "missed, with an error in a change of 13% (15% among films), against a bar of 10% and 69% for predicting no change", "least_change_taken_as_resolved": "17%"}}}, "known_limit": "In the comparison with measurements, five of nine films with much La or Zr had a calculated κ of 1.6 to 1.8 times the measured one, though two of LaLuO₃ had a third too little. So a rise in κ that comes from adding either may not be real.", "density_g_per_cm3": {"mean": 4.308, "standard_error": 0.034, "cells": 6}, "youngs_modulus_gpa": {"mean": 77.778, "standard_error": 3.799, "cells": 6}, "refractive_index": {"mean": 1.771, "standard_error": 0.005, "cells": 4}, "static_dielectric_constant": {"mean": 13.133, "standard_error": 0.724, "cells": 4}, "tauc_gap_ev": {"mean": 6.154, "standard_error": 0.083, "cells": 4}, "mean_coordination": {"mean": 5.384, "standard_error": 0.019, "cells": 6}, "mean_bond_length_angstrom": {"mean": 2.129, "standard_error": 0.008, "cells": 6}, "formation_energy_ev_per_atom": {"mean": -3.331, "standard_error": 0.008, "cells": 6}, "reuss_lower_bound_on_youngs_modulus_gpa": 66.024, "neighbours": {"La": {"O": {"number": 7.345, "median_distance_angstrom": 2.522}}, "Mg": {"O": {"number": 5.067, "median_distance_angstrom": 2.033}}, "O": {"La": {"number": 1.645, "median_distance_angstrom": 2.522}, "Mg": {"number": 0.203, "median_distance_angstrom": 2.033}, "Si": {"number": 1.253, "median_distance_angstrom": 1.629}}, "Si": {"O": {"number": 4.017, "median_distance_angstrom": 1.629}}}, "spectrum": {"note": "Near and below the gap it includes the defect states that so fast a quench leaves.", "photon_energy_ev": [5.2, 5.7, 6.2, 6.7, 7.2, 7.7, 8.2, 8.7, 9.2], "epsilon_2": [0.0, 0.004, 0.037, 0.207, 0.599, 1.344, 2.256, 2.877, 3.21]}, "notes_on_the_results": {"remarks": ["HSE06's highest filled and lowest empty levels at Γ, which may be a defect's, lie 5.60, 5.39, 5.67, 5.99 eV apart in the cells. It puts the six levels on each side of the gap 1.15 eV further apart, on average, than r²SCAN+U does.", "Tauc's line is fitted to the cells' mean r²SCAN+U spectrum of independent electrons, raised by that much, where α is 30,000 to 200,000 cm⁻¹. α first reaches 10,000 cm⁻¹ at 6.40 eV and 100,000 cm⁻¹ at 7.25 eV.", "The cells' own indices are 1.779, 1.757, 1.779, 1.767, and those cells' mean density is 4.321 g/cm³."]}, "run_times": ["melt and quench on the learned potential PET-MAD-S 1.6 (with VASP's single points, to correct its pressure), 6 runs (96 to 101 atoms): 6,259 to 8,289 s each on 4 vCPUs (AMD EPYC, Intel Xeon).", "r²SCAN+rVV10 relaxation in VASP, 6 runs (96 to 101 atoms): 427 to 1,043 s each on 16 vCPUs (AMD EPYC, Intel Xeon).", "r²SCAN response to a field in VASP, 4 runs (96 to 101 atoms): 1,144 to 2,321 s each on 16 vCPUs (AMD EPYC, Intel Xeon).", "r²SCAN+rVV10 force constants in VASP, 4 runs (96 to 101 atoms): 890 to 1,282 s each on 16 vCPUs (AMD EPYC, Intel Xeon).", "r²SCAN+rVV10 elastic constants in VASP, 6 runs (96 to 101 atoms): 1,440 to 2,988 s each on 16 vCPUs (AMD EPYC).", "HSE06 levels in VASP, 4 runs (96 to 101 atoms): 185 to 364 s each on 16 vCPUs (AMD EPYC, Intel Xeon).", "r²SCAN+U levels in VASP, 4 runs (96 to 101 atoms): 154 to 328 s each on 4 vCPUs (AMD EPYC).", "r²SCAN+U optical spectrum in VASP, 4 runs (96 to 101 atoms): 373 to 1,077 s each on 16 vCPUs (AMD EPYC, Intel Xeon)."]}